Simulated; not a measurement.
{"formula": "SnO", "space_group": "Pca2_1", "property": "infrared spectrum", "method": {"name": "r²SCAN+rVV10, from the harmonic vibrations at Γ and the Born charges, with the response to a field in r²SCAN", "program": "dft", "known_error": "In our tests of r²SCAN on 200 measured infrared and Raman lines of 41 crystals, half of the frequencies were within 1.6% and nine in ten within 7%, soft ones worst, but no intensity was compared with a measurement."}, "notes": ["By symmetry, the optical modes are 6A2, seen in Raman spectra alone; and 5A1 + 5B1 + 5B2, seen in both Raman and infrared spectra.", "Only a few kinds of bond are examined in naming a mode's motion, so it may also stretch others.", "The lines are at their harmonic, transverse frequencies. Stability away from Γ wasn't calculated. Intensities are areas, averaged over directions and for a mole of the formula as it's written. A relative one has the largest as 100, and is null where symmetry forbids the line. Brackets give the direction of the field that is absorbed. Only the main shares of the kinetic energy are given.", "The values leave out spin–orbit coupling.", "The remaining notes are on the crystal's structure and ground state.", "The gap in r²SCAN+rVV10 is typically 20 to 30% too narrow, by our tests."], "caution": "Some of these results are doubtful; see the notes after them.", "structure": {"cell": {"a": 5.343, "b": 5.617, "c": 5.07}, "sites": [["Sn", "4a", 0.0211, 0.2296, 0], ["O", "4a", 0.1267, 0.1008, 0.3729]], "relaxed_in": "r²SCAN+rVV10", "starting_structure": "a calculated one from the Alexandria database"}, "values": {"infrared_active_lines": 15, "strongest_line_cm-1": 441, "its_intensity_km_per_mol": 459, "total_intensity_km_per_mol": 1716, "highest_polar_longitudinal_frequency_cm-1": 607, "lines": [{"frequency_cm-1": 81, "symmetry": "B1 (∥ a)", "relative_intensity": 1, "raman_active": true, "kinetic_energy": "Sn 79%, O 21%"}, {"frequency_cm-1": 85, "symmetry": "A2", "relative_intensity": null, "raman_active": true, "kinetic_energy": "Sn 86%"}, {"frequency_cm-1": 99, "symmetry": "A1 (∥ c)", "relative_intensity": 0, "raman_active": true, "kinetic_energy": "Sn 90%"}, {"frequency_cm-1": 108, "symmetry": "B2 (∥ b)", "relative_intensity": 0, "raman_active": true, "kinetic_energy": "Sn 94%"}, {"frequency_cm-1": 125, "symmetry": "A2", "relative_intensity": null, "raman_active": true, "kinetic_energy": "Sn 96%"}, {"frequency_cm-1": 143, "symmetry": "A2", "relative_intensity": null, "raman_active": true, "kinetic_energy": "Sn 93%"}, {"frequency_cm-1": 157, "symmetry": "A1 (∥ c)", "relative_intensity": 10, "raman_active": true, "kinetic_energy": "O 81%, Sn 19%"}, {"frequency_cm-1": 186, "symmetry": "B1 (∥ a)", "relative_intensity": 0, "raman_active": true, "kinetic_energy": "Sn 99%"}, {"frequency_cm-1": 187, "symmetry": "B2 (∥ b)", "relative_intensity": 0, "raman_active": true, "kinetic_energy": "Sn 97%"}, {"frequency_cm-1": 218, "symmetry": "A1 (∥ c)", "relative_intensity": 0, "raman_active": true, "kinetic_energy": "Sn 90%"}, {"frequency_cm-1": 255, "symmetry": "B1 (∥ a)", "relative_intensity": 16, "raman_active": true, "kinetic_energy": "O 77%, Sn 23%"}, {"frequency_cm-1": 261, "symmetry": "B2 (∥ b)", "relative_intensity": 9, "raman_active": true, "kinetic_energy": "O 91%"}, {"frequency_cm-1": 271, "symmetry": "A2", "relative_intensity": null, "raman_active": true, "kinetic_energy": "O 83%, Sn 17%"}, {"frequency_cm-1": 422, "symmetry": "A1 (∥ c)", "relative_intensity": 96, "raman_active": true, "kinetic_energy": "O 93%", "motion": "stretches Sn–O"}, {"frequency_cm-1": 441, "symmetry": "B1 (∥ a)", "relative_intensity": 100, "raman_active": true, "kinetic_energy": "O 93%", "motion": "stretches Sn–O"}, {"frequency_cm-1": 453, "symmetry": "A1 (∥ c)", "relative_intensity": 21, "raman_active": true, "kinetic_energy": "O 94%", "motion": "stretches Sn–O"}, {"frequency_cm-1": 474, "symmetry": "B2 (∥ b)", "relative_intensity": 54, "raman_active": true, "kinetic_energy": "O 94%", "motion": "stretches Sn–O"}, {"frequency_cm-1": 482, "symmetry": "A2", "relative_intensity": null, "raman_active": true, "kinetic_energy": "O 96%", "motion": "stretches Sn–O"}, {"frequency_cm-1": 509, "symmetry": "B2 (∥ b)", "relative_intensity": 64, "raman_active": true, "kinetic_energy": "O 95%", "motion": "stretches Sn–O"}, {"frequency_cm-1": 525, "symmetry": "A2", "relative_intensity": null, "raman_active": true, "kinetic_energy": "O 96%", "motion": "stretches Sn–O"}, {"frequency_cm-1": 534, "symmetry": "B1 (∥ a)", "relative_intensity": 2, "raman_active": true, "kinetic_energy": "O 96%", "motion": "stretches Sn–O"}]}, "ground_state": {"method": "r²SCAN+rVV10", "program": "dft", "energy_above_hull_meV_per_atom": 59, "magnetic_order": "none"}, "notes_on_the_results": {"notes": ["The second strongest line, at 422 cm⁻¹, is 96% as strong as the strongest, so a small error could make them change places.", "The Born charges, as means over directions and each element's atoms, are 2.71 for Sn and −2.71 for O. A line's dipole needn't follow from the mean Born charges, since their principal values run from −3.62 to −1.34 for O.", "The remaining notes are on the crystal's structure and ground state.", "Another structure of this formula, a measured one (COD 1100021) in space group P4/nmm, lies 20 meV per atom below the crystal."]}, "run_times": {"this_property": ["r²SCAN+rVV10 finite-difference Γ-point phonons with their ground state (8 atoms, 96 k-points): 63 s on 16 vCPUs (Intel Xeon).", "r²SCAN DFPT permittivity and Born charges with their ground state (8 atoms, 96 k-points, further k-points of its own for the field's response): 16 s on 16 vCPUs (Intel Xeon).", "Together these used 21 vCPU-minutes."]}}